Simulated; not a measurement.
{"material": "amorphous Si₀.₆La₀.₄O₁.₈ on GaN", "family": "amorphous insulators on GaN and silicon carbide", "design": {"channel": "GaN", "host": "Si", "guest": "La", "share": 0.4, "nitrogen": 0}, "what": "one periodic stack of amorphous Si₀.₆La₀.₄O₁.₈ and GaN(0001), with two interfaces", "formula": "Ga120La16H18N120O81Si24", "method": "Quenched from the melt with the learned potential PET-MAD, and partly relaxed in r²SCAN with the channel's inner planes held. The barriers use this stack's line-up, HSE06 edges for the channel, and dielectric-dependent PBE0 edges for the vibrating glass. The channel is two mirrored halves, whose backs are capped with hydrogen and face each other across a gap.", "check_against_measurements": {"summary": "Barriers for holes were compared with 18 photoemission values from three groups, mostly of simple oxides on GaN. A change of insulator within one group's values was 0.63 eV off, against 1.03 eV for predicting no change, but among the metal oxides alone it was hardly better than predicting no change. Barriers for electrons failed the same check (1.6 eV off, no better than no change), and oxynitrides, the interface's own dipole and the other properties are unchecked.", "properties": {"barrier for holes": {"bar": "missed, with an error in a change of 0.63 eV, where 0.5 was allowed and predicting no change gives 1.03", "least_change_taken_as_resolved": "0.65 eV"}}, "failed": {"barrier for electrons": "an error in a change of 1.63 eV, against a bar of 0.50 and 1.60 for predicting no change"}}, "known_limit": "Against 12 measured cases on GaN and SiC, ten of this method's conduction edges were within about 0.8 eV, as often high as low. MgO's was about 3 eV too low, and that of an oxide of Al and Ti 1.5 eV too high. So a change in the barrier for electrons between insulators was no better than predicting none.", "caveats": ["By our own rule, a cell is partly crystallised if its cations' strongest Bragg peak is over half a perfect crystal's. Glassy ones have 0.15 to 0.4 of it, and some lie between.", "The hybrid's gaps of these glasses can miss those of real films by about 2 eV either way. Silica's is 9.9 eV against a measured 8.9 (Afanas'ev and Stesmans, 2000), and MgO's barriers on GaN are 2.3 eV for holes and 0.1 for electrons, against a measured 1.2 and 2.8 (Supardan and colleagues, 2019)."], "against_photoemission": "This very pair wasn't compared. In the check's SiO₂ on GaN, the barrier for holes is within 0.1 eV of the median of 2 series of measurements (whose values span 1.2 eV). This design may miss by another amount.", "quench_ps": 13.8, "partly_crystallised": false, "strongest_bragg_peak_of_the_cations": 0.21, "barriers_ev": {"electrons": 3.362, "holes": 0.838}, "r2scan_gap_at_one_k_point_ev": 2.0, "largest_force_left_ev_angstrom": 0.237, "structure_from_learned_potential": {"lattice_angstrom": [[9.567, 5.524, 0.0], [-9.567, 5.524, 0.0], [0.0, 0.0, 46.995]], "sites_fractional": [["Ga", 0.9966, 0.4942, 0.5973], ["Ga", 0.1599, 0.83, 0.5912], ["Ga", 0.998, 0.0017, 0.5963], ["Ga", 0.1618, 0.3316, 0.5936], ["Ga", 0.3339, 0.6659, 0.5966], ["Ga", 0.3298, 0.1682, 0.5952], ["Ga", 0.4966, 0.498, 0.598], ["Ga", 0.6652, 0.8334, 0.5972], ["Ga", 0.4973, 0.9952, 0.5961], ["Ga", 0.661, 0.3321, 0.5978], ["Ga", 0.8397, 0.6657, 0.5971], ["Ga", 0.8303, 0.1637, 0.5958], ["N", 0.1642, 0.6644, 0.5841], ["N", 0.3302, 0.9986, 0.5838], ["N", 0.1638, 0.1658, 0.5816], ["N", 0.3315, 0.4987, 0.5834], ["N", 0.4986, 0.8313, 0.5819], ["N", 0.4968, 0.3328, 0.5828], ["N", 0.6689, 0.6653, 0.5854], ["N", 0.8308, 0.9971, 0.583], ["N", 0.6619, 0.1653, 0.5842], ["N", 0.8305, 0.4946, 0.5836], ["N", 0.9982, 0.8366, 0.582], ["N", 0.9959, 0.3301, 0.5812], ["Ga", 0.1664, 0.6648, 0.5414], ["Ga", 0.3343, 0.001, 0.5411], ["Ga", 0.166, 0.1663, 0.5408], ["Ga", 0.3338, 0.5, 0.5416], ["Ga", 0.5003, 0.8332, 0.5412], ["Ga", 0.5002, 0.3339, 0.5416], ["Ga", 0.667, 0.6666, 0.5426], ["Ga", 0.8329, 0.9996, 0.5416], ["Ga", 0.6665, 0.1672, 0.542], ["Ga", 0.8328, 0.4987, 0.542], ["Ga", 0.9985, 0.834, 0.5406], ["Ga", 0.9992, 0.3328, 0.5407], ["N", 0.0, 0.5, 0.5282], ["N", 0.1667, 0.8333, 0.5282], ["N", 0.0, 0.0, 0.5282], ["N", 0.1667, 0.3333, 0.5282], ["N", 0.3333, 0.6667, 0.5282], ["N", 0.3333, 0.1667, 0.5282], ["N", 0.5, 0.5, 0.5282], ["N", 0.6667, 0.8333, 0.5282], ["N", 0.5, 0.0, 0.5282], ["N", 0.6667, 0.3333, 0.5282], ["N", 0.8333, 0.6667, 0.5282], ["N", 0.8333, 0.1667, 0.5282], ["Ga", 0.0, 0.5, 0.4865], ["Ga", 0.1667, 0.8333, 0.4865], ["Ga", 0.0, 0.0, 0.4865], ["Ga", 0.1667, 0.3333, 0.4865], ["Ga", 0.3333, 0.6667, 0.4865], ["Ga", 0.3333, 0.1667, 0.4865], ["Ga", 0.5, 0.5, 0.4865], ["Ga", 0.6667, 0.8333, 0.4865], ["Ga", 0.5, 0.0, 0.4865], ["Ga", 0.6667, 0.3333, 0.4865], ["Ga", 0.8333, 0.6667, 0.4865], ["Ga", 0.8333, 0.1667, 0.4865], ["N", 0.1667, 0.6667, 0.4729], ["N", 0.3333, 1.0, 0.4729], ["N", 0.1667, 0.1667, 0.4729], ["N", 0.3333, 0.5, 0.4729], ["N", 0.5, 0.8333, 0.4729], ["N", 0.5, 0.3333, 0.4729], ["N", 0.6667, 0.6667, 0.4729], ["N", 0.8333, 1.0, 0.4729], ["N", 0.6667, 0.1667, 0.4729], ["N", 0.8333, 0.5, 0.4729], ["N", 0.0, 0.8333, 0.4729], ["N", 1.0, 0.3333, 0.4729], ["Ga", 0.1667, 0.6667, 0.4312], ["Ga", 0.3333, 1.0, 0.4312], ["Ga", 0.1667, 0.1667, 0.4312], ["Ga", 0.3333, 0.5, 0.4312], ["Ga", 0.5, 0.8333, 0.4312], ["Ga", 0.5, 0.3333, 0.4312], ["Ga", 0.6667, 0.6667, 0.4312], ["Ga", 0.8333, 1.0, 0.4312], ["Ga", 0.6667, 0.1667, 0.4312], ["Ga", 0.8333, 0.5, 0.4312], ["Ga", 0.0, 0.8333, 0.4312], ["Ga", 1.0, 0.3333, 0.4312], ["N", 0.0, 0.5, 0.4176], ["N", 0.1667, 0.8333, 0.4176], ["N", 0.0, 0.0, 0.4176], ["N", 0.1667, 0.3333, 0.4176], ["N", 0.3333, 0.6667, 0.4176], ["N", 0.3333, 0.1667, 0.4176], ["N", 0.5, 0.5, 0.4176], ["N", 0.6667, 0.8333, 0.4176], ["N", 0.5, 0.0, 0.4176], ["N", 0.6667, 0.3333, 0.4176], ["N", 0.8333, 0.6667, 0.4176], ["N", 0.8333, 0.1667, 0.4176], ["Ga", 0.0, 0.5, 0.376], ["Ga", 0.1667, 0.8333, 0.376], ["Ga", 0.0, 0.0, 0.376], ["Ga", 0.1667, 0.3333, 0.376], ["Ga", 0.3333, 0.6667, 0.376], ["Ga", 0.3333, 0.1667, 0.376], ["Ga", 0.5, 0.5, 0.376], ["Ga", 0.6667, 0.8333, 0.376], ["Ga", 0.5, 0.0, 0.376], ["Ga", 0.6667, 0.3333, 0.376], ["Ga", 0.8333, 0.6667, 0.376], ["Ga", 0.8333, 0.1667, 0.376], ["N", 0.1667, 0.6667, 0.3624], ["N", 0.3333, 1.0, 0.3624], ["N", 0.1667, 0.1667, 0.3624], ["N", 0.3333, 0.5, 0.3624], ["N", 0.5, 0.8333, 0.3624], ["N", 0.5, 0.3333, 0.3624], ["N", 0.6667, 0.6667, 0.3624], ["N", 0.8333, 1.0, 0.3624], ["N", 0.6667, 0.1667, 0.3624], ["N", 0.8333, 0.5, 0.3624], ["N", 0.0, 0.8333, 0.3624], ["N", 1.0, 0.3333, 0.3624], ["H", 0.3333, 1.0, 0.3407], ["H", 0.1667, 0.1667, 0.3407], ["H", 0.3333, 0.5, 0.3407], ["H", 0.5, 0.8333, 0.3407], ["H", 0.6667, 0.6667, 0.3407], ["H", 0.6667, 0.1667, 0.3407], ["H", 0.8333, 0.5, 0.3407], ["H", 0.0, 0.8333, 0.3407], ["H", 1.0, 0.3333, 0.3407], ["Ga", 0.9929, 0.4843, 0.9981], ["Ga", 0.1684, 0.8292, 0.0017], ["Ga", 0.0019, 0.9995, 0.0027], ["Ga", 0.1656, 0.3244, 0.9998], ["Ga", 0.3248, 0.658, 0.0021], ["Ga", 0.3352, 0.1645, 0.0027], ["Ga", 0.4966, 0.5001, 0.9985], ["Ga", 0.6668, 0.8299, 0.0011], ["Ga", 0.5035, 0.9941, 0.9975], ["Ga", 0.6621, 0.3351, 0.9987], ["Ga", 0.837, 0.6701, 0.0016], ["Ga", 0.8295, 0.1614, 0.0018], ["N", 0.1564, 0.6567, 0.0134], ["N", 0.3381, 0.9959, 0.0129], ["N", 0.1672, 0.1618, 0.0154], ["N", 0.3288, 0.4926, 0.0141], ["N", 0.4962, 0.8272, 0.0135], ["N", 0.498, 0.3358, 0.0139], ["N", 0.6665, 0.6628, 0.0133], ["N", 0.8344, 0.9967, 0.0144], ["N", 0.6616, 0.1658, 0.0129], ["N", 0.8339, 0.4991, 0.0124], ["N", 0.0036, 0.8343, 0.015], ["N", 0.0005, 0.3268, 0.0137], ["Ga", 0.1646, 0.6645, 0.0553], ["Ga", 0.3349, 0.9994, 0.0551], ["Ga", 0.1668, 0.1667, 0.0562], ["Ga", 0.333, 0.4983, 0.0553], ["Ga", 0.4995, 0.8333, 0.0552], ["Ga", 0.5006, 0.3348, 0.0552], ["Ga", 0.6661, 0.6656, 0.0552], ["Ga", 0.8336, 0.9997, 0.0559], ["Ga", 0.665, 0.1666, 0.0548], ["Ga", 0.8337, 0.4994, 0.0547], ["Ga", 0.0006, 0.8336, 0.0562], ["Ga", 0.0008, 0.3332, 0.0552], ["N", 0.0, 0.5, 0.0689], ["N", 0.1667, 0.8333, 0.0689], ["N", 0.0, 0.0, 0.0689], ["N", 0.1667, 0.3333, 0.0689], ["N", 0.3333, 0.6667, 0.0689], ["N", 0.3333, 0.1667, 0.0689], ["N", 0.5, 0.5, 0.0689], ["N", 0.6667, 0.8333, 0.0689], ["N", 0.5, 0.0, 0.0689], ["N", 0.6667, 0.3333, 0.0689], ["N", 0.8333, 0.6667, 0.0689], ["N", 0.8333, 0.1667, 0.0689], ["Ga", 0.0, 0.5, 0.1105], ["Ga", 0.1667, 0.8333, 0.1105], ["Ga", 0.0, 0.0, 0.1105], ["Ga", 0.1667, 0.3333, 0.1105], ["Ga", 0.3333, 0.6667, 0.1105], ["Ga", 0.3333, 0.1667, 0.1105], ["Ga", 0.5, 0.5, 0.1105], ["Ga", 0.6667, 0.8333, 0.1105], ["Ga", 0.5, 0.0, 0.1105], ["Ga", 0.6667, 0.3333, 0.1105], ["Ga", 0.8333, 0.6667, 0.1105], ["Ga", 0.8333, 0.1667, 0.1105], ["N", 0.1667, 0.6667, 0.1242], ["N", 0.3333, 1.0, 0.1242], ["N", 0.1667, 0.1667, 0.1242], ["N", 0.3333, 0.5, 0.1242], ["N", 0.5, 0.8333, 0.1242], ["N", 0.5, 0.3333, 0.1242], ["N", 0.6667, 0.6667, 0.1242], ["N", 0.8333, 1.0, 0.1242], ["N", 0.6667, 0.1667, 0.1242], ["N", 0.8333, 0.5, 0.1242], ["N", 0.0, 0.8333, 0.1242], ["N", 1.0, 0.3333, 0.1242], ["Ga", 0.1667, 0.6667, 0.1658], ["Ga", 0.3333, 1.0, 0.1658], ["Ga", 0.1667, 0.1667, 0.1658], ["Ga", 0.3333, 0.5, 0.1658], ["Ga", 0.5, 0.8333, 0.1658], ["Ga", 0.5, 0.3333, 0.1658], ["Ga", 0.6667, 0.6667, 0.1658], ["Ga", 0.8333, 1.0, 0.1658], ["Ga", 0.6667, 0.1667, 0.1658], ["Ga", 0.8333, 0.5, 0.1658], ["Ga", 0.0, 0.8333, 0.1658], ["Ga", 1.0, 0.3333, 0.1658], ["N", 0.0, 0.5, 0.1794], ["N", 0.1667, 0.8333, 0.1794], ["N", 0.0, 0.0, 0.1794], ["N", 0.1667, 0.3333, 0.1794], ["N", 0.3333, 0.6667, 0.1794], ["N", 0.3333, 0.1667, 0.1794], ["N", 0.5, 0.5, 0.1794], ["N", 0.6667, 0.8333, 0.1794], ["N", 0.5, 0.0, 0.1794], ["N", 0.6667, 0.3333, 0.1794], ["N", 0.8333, 0.6667, 0.1794], ["N", 0.8333, 0.1667, 0.1794], ["Ga", 0.0, 0.5, 0.2211], ["Ga", 0.1667, 0.8333, 0.2211], ["Ga", 0.0, 0.0, 0.2211], ["Ga", 0.1667, 0.3333, 0.2211], ["Ga", 0.3333, 0.6667, 0.2211], ["Ga", 0.3333, 0.1667, 0.2211], ["Ga", 0.5, 0.5, 0.2211], ["Ga", 0.6667, 0.8333, 0.2211], ["Ga", 0.5, 0.0, 0.2211], ["Ga", 0.6667, 0.3333, 0.2211], ["Ga", 0.8333, 0.6667, 0.2211], ["Ga", 0.8333, 0.1667, 0.2211], ["N", 0.1667, 0.6667, 0.2347], ["N", 0.3333, 1.0, 0.2347], ["N", 0.1667, 0.1667, 0.2347], ["N", 0.3333, 0.5, 0.2347], ["N", 0.5, 0.8333, 0.2347], ["N", 0.5, 0.3333, 0.2347], ["N", 0.6667, 0.6667, 0.2347], ["N", 0.8333, 1.0, 0.2347], ["N", 0.6667, 0.1667, 0.2347], ["N", 0.8333, 0.5, 0.2347], ["N", 0.0, 0.8333, 0.2347], ["N", 1.0, 0.3333, 0.2347], ["H", 0.3333, 1.0, 0.2564], ["H", 0.1667, 0.1667, 0.2564], ["H", 0.3333, 0.5, 0.2564], ["H", 0.5, 0.8333, 0.2564], ["H", 0.6667, 0.6667, 0.2564], ["H", 0.6667, 0.1667, 0.2564], ["H", 0.8333, 0.5, 0.2564], ["H", 0.0, 0.8333, 0.2564], ["H", 1.0, 0.3333, 0.2564], ["La", 0.2237, 0.7436, 0.9156], ["Si", 0.3588, 0.506, 0.7578], ["O", 0.499, 0.5219, 0.773], ["O", 0.9583, 0.8085, 0.6798], ["La", 0.8176, 0.5267, 0.9301], ["Si", 0.988, 0.3123, 0.6476], ["O", 0.833, 0.5582, 0.8559], ["O", 0.0176, 0.5002, 0.7292], ["O", 0.9417, 0.4178, 0.9598], ["Si", 0.073, 0.6, 0.7018], ["O", 0.6769, 0.2886, 0.8549], ["Si", 0.8633, 0.2685, 0.9416], ["O", 0.2438, 0.9762, 0.8293], ["O", 0.2857, 0.4837, 0.9205], ["O", 0.1523, 0.7649, 0.8695], ["O", 0.6314, 0.1638, 0.7616], ["O", 0.7644, 0.5758, 0.7474], ["O", 0.5653, 0.8376, 0.8489], ["Si", 0.424, 0.4323, 0.8419], ["O", 0.1386, 0.3616, 0.8711], ["La", 0.9265, 0.3723, 0.8749], ["O", 0.8605, 0.9, 0.7823], ["O", 0.0439, 0.7084, 0.8178], ["O", 0.313, 0.7461, 0.8298], ["O", 0.0165, 0.5461, 0.9084], ["O", 0.7212, 0.5805, 0.6643], ["O", 0.9189, 0.824, 0.8445], ["O", 0.6487, 0.855, 0.6355], ["O", 0.943, 0.5641, 0.6799], ["Si", 0.1498, 0.6905, 0.8402], ["O", 0.0217, 0.0246, 0.6353], ["O", 0.5764, 0.4462, 0.8381], ["O", 0.6278, 0.3349, 0.6364], ["O", 0.6259, 0.0791, 0.7014], ["La", 0.9139, 0.038, 0.6934], ["O", 0.547, 0.8986, 0.7804], ["O", 0.8026, 0.1421, 0.9637], ["O", 0.9399, 0.1442, 0.7343], ["O", 0.2834, 0.6216, 0.9639], ["Si", 0.5955, 0.8968, 0.9421], ["O", 0.2157, 0.3674, 0.7669], ["O", 0.3951, 0.0093, 0.8952], ["La", 0.6983, 0.7364, 0.7554], ["O", 0.852, 0.1798, 0.6343], ["O", 0.6781, 0.8505, 0.963], ["Si", 0.0265, 0.8454, 0.9495], ["O", 0.924, 0.9999, 0.8859], ["O", 0.1547, 0.8268, 0.9619], ["O", 0.7244, 0.104, 0.8119], ["O", 0.0398, 0.9549, 0.7239], ["Si", 0.8907, 0.681, 0.8306], ["La", 0.1258, 0.978, 0.8741], ["La", 0.5445, 0.0439, 0.8571], ["O", 0.3323, 0.632, 0.8763], ["O", 0.6414, 0.3635, 0.9611], ["La", 0.2933, 0.468, 0.682], ["O", 0.3236, 0.164, 0.9634], ["O", 0.754, 0.2834, 0.9202], ["O", 0.3381, 0.6423, 0.7684], ["O", 0.7904, 0.1201, 0.8693], ["Si", 0.3944, 0.8084, 0.7648], ["O", 0.4021, 0.4355, 0.8761], ["O", 0.1661, 0.1895, 0.68], ["Si", 0.1865, 0.159, 0.9479], ["O", 0.0131, 0.153, 0.8119], ["O", 0.2017, 0.604, 0.6865], ["Si", 0.2802, 0.4668, 0.8867], ["O", 0.3015, 0.1658, 0.6341], ["O", 0.496, 0.3395, 0.6817], ["O", 0.3068, 0.3042, 0.8253], ["O", 0.4863, 0.8259, 0.6803], ["O", 0.9928, 0.2976, 0.681], ["O", 0.4312, 0.8551, 0.7316], ["Si", 0.6081, 0.0665, 0.7886], ["La", 0.8203, 0.9663, 0.8297], ["O", 0.1532, 0.2718, 0.9618], ["Si", 0.4985, 0.8304, 0.6464], ["La", 0.146, 0.377, 0.8145], ["Si", 0.8899, 0.6576, 0.6635], ["O", 0.7934, 0.6217, 0.803], ["O", 0.9386, 0.2177, 0.9168], ["La", 0.982, 0.6361, 0.7659], ["O", 0.8524, 0.4139, 0.7761], ["O", 0.4185, 0.5721, 0.8298], ["La", 0.6373, 0.3996, 0.7816], ["O", 0.1005, 0.7486, 0.7173], ["O", 0.5116, 0.9721, 0.9568], ["Si", 0.1622, 0.161, 0.6469], ["O", 0.2775, 0.0839, 0.7756], ["O", 0.8783, 0.7221, 0.9625], ["O", 0.4803, 0.5374, 0.9603], ["O", 0.4848, 0.4788, 0.637], ["Si", 0.3098, 0.9966, 0.7982], ["O", 0.6901, 0.9787, 0.9145], ["O", 0.239, 0.9703, 0.6859], ["Si", 0.0949, 0.88, 0.7024], ["Si", 0.563, 0.9144, 0.7093], ["Si", 0.8403, 0.0712, 0.8979], ["La", 0.076, 0.0958, 0.7675], ["Si", 0.6733, 0.4282, 0.8625], ["O", 0.0471, 0.9997, 0.96], ["Si", 0.5831, 0.434, 0.6554], ["O", 0.3906, 0.5256, 0.7241], ["O", 0.6341, 0.4271, 0.8953], ["O", 0.6853, 0.8805, 0.7171], ["Si", 0.3885, 0.5924, 0.9446], ["O", 0.0272, 0.46, 0.6337], ["O", 0.4801, 0.0711, 0.8064], ["La", 0.4914, 0.1994, 0.926], ["O", 0.936, 0.6834, 0.6303], ["O", 0.0753, 0.522, 0.8389], ["O", 0.4723, 0.746, 0.9278], ["O", 0.3716, 0.6817, 0.6347], ["La", 0.838, 0.2737, 0.7343], ["O", 0.0332, 0.8219, 0.9161], ["O", 0.2198, 0.1484, 0.9152], ["O", 0.4774, 0.9627, 0.6352], ["La", 0.4577, 0.117, 0.6741], ["O", 0.1382, 0.2986, 0.6342], ["O", 0.2851, 0.8521, 0.7785], ["Si", 0.4163, 0.7016, 0.8464]]}, "structure_after_r2scan": {"lattice_angstrom": [[9.567, 5.524, 0.0], [-9.567, 5.524, 0.0], [0.0, 0.0, 46.995]], "sites_fractional": [["Ga", 0.0004, 0.4978, 0.5966], ["Ga", 0.1484, 0.8231, 0.5972], ["Ga", 0.0006, 0.007, 0.5967], ["Ga", 0.1635, 0.335, 0.5935], ["Ga", 0.3352, 0.6684, 0.5963], ["Ga", 0.3304, 0.1698, 0.5959], ["Ga", 0.4996, 0.5002, 0.5983], ["Ga", 0.6674, 0.8358, 0.597], ["Ga", 0.495, 0.9956, 0.5968], ["Ga", 0.6625, 0.3327, 0.5966], ["Ga", 0.8447, 0.6704, 0.5974], ["Ga", 0.8309, 0.1656, 0.5963], ["N", 0.1666, 0.6675, 0.5837], ["N", 0.3242, 0.9951, 0.5856], ["N", 0.166, 0.1698, 0.5817], ["N", 0.3345, 0.5012, 0.5835], ["N", 0.5002, 0.8341, 0.5819], ["N", 0.4975, 0.3341, 0.5826], ["N", 0.6718, 0.6675, 0.5855], ["N", 0.8327, 0.0009, 0.5832], ["N", 0.6618, 0.1649, 0.584], ["N", 0.8329, 0.4991, 0.5839], ["N", 0.9973, 0.8416, 0.5817], ["N", 0.9967, 0.3316, 0.5812], ["Ga", 0.167, 0.6669, 0.5419], ["Ga", 0.3318, 0.9989, 0.5426], ["Ga", 0.1663, 0.1665, 0.541], ["Ga", 0.3342, 0.5004, 0.5417], ["Ga", 0.5004, 0.8337, 0.5413], ["Ga", 0.4996, 0.3338, 0.5416], ["Ga", 0.6677, 0.667, 0.5428], ["Ga", 0.8335, 0.0001, 0.5419], ["Ga", 0.6662, 0.1664, 0.5421], ["Ga", 0.8332, 0.4998, 0.542], ["Ga", 0.9998, 0.8349, 0.541], ["Ga", 0.9993, 0.3329, 0.5408], ["N", 0.0, 0.5, 0.5282], ["N", 0.1667, 0.8333, 0.5282], ["N", 0.0, 0.0, 0.5282], ["N", 0.1667, 0.3333, 0.5282], ["N", 0.3333, 0.6667, 0.5282], ["N", 0.3333, 0.1667, 0.5282], ["N", 0.5, 0.5, 0.5282], ["N", 0.6667, 0.8333, 0.5282], ["N", 0.5, 0.0, 0.5282], ["N", 0.6667, 0.3333, 0.5282], ["N", 0.8333, 0.6667, 0.5282], ["N", 0.8333, 0.1667, 0.5282], ["Ga", 0.0, 0.5, 0.4865], ["Ga", 0.1667, 0.8333, 0.4865], ["Ga", 0.0, 0.0, 0.4865], ["Ga", 0.1667, 0.3333, 0.4865], ["Ga", 0.3333, 0.6667, 0.4865], ["Ga", 0.3333, 0.1667, 0.4865], ["Ga", 0.5, 0.5, 0.4865], ["Ga", 0.6667, 0.8333, 0.4865], ["Ga", 0.5, 0.0, 0.4865], ["Ga", 0.6667, 0.3333, 0.4865], ["Ga", 0.8333, 0.6667, 0.4865], ["Ga", 0.8333, 0.1667, 0.4865], ["N", 0.1667, 0.6667, 0.4729], ["N", 0.3333, 1.0, 0.4729], ["N", 0.1667, 0.1667, 0.4729], ["N", 0.3333, 0.5, 0.4729], ["N", 0.5, 0.8333, 0.4729], ["N", 0.5, 0.3333, 0.4729], ["N", 0.6667, 0.6667, 0.4729], ["N", 0.8333, 1.0, 0.4729], ["N", 0.6667, 0.1667, 0.4729], ["N", 0.8333, 0.5, 0.4729], ["N", 0.0, 0.8333, 0.4729], ["N", 1.0, 0.3333, 0.4729], ["Ga", 0.1667, 0.6667, 0.4312], ["Ga", 0.3333, 1.0, 0.4312], ["Ga", 0.1667, 0.1667, 0.4312], ["Ga", 0.3333, 0.5, 0.4312], ["Ga", 0.5, 0.8333, 0.4312], ["Ga", 0.5, 0.3333, 0.4312], ["Ga", 0.6667, 0.6667, 0.4312], ["Ga", 0.8333, 1.0, 0.4312], ["Ga", 0.6667, 0.1667, 0.4312], ["Ga", 0.8333, 0.5, 0.4312], ["Ga", 0.0, 0.8333, 0.4312], ["Ga", 1.0, 0.3333, 0.4312], ["N", 0.0, 0.5, 0.4176], ["N", 0.1667, 0.8333, 0.4176], ["N", 0.0, 0.0, 0.4176], ["N", 0.1667, 0.3333, 0.4176], ["N", 0.3333, 0.6667, 0.4176], ["N", 0.3333, 0.1667, 0.4176], ["N", 0.5, 0.5, 0.4176], ["N", 0.6667, 0.8333, 0.4176], ["N", 0.5, 0.0, 0.4176], ["N", 0.6667, 0.3333, 0.4176], ["N", 0.8333, 0.6667, 0.4176], ["N", 0.8333, 0.1667, 0.4176], ["Ga", 0.0, 0.5, 0.376], ["Ga", 0.1667, 0.8333, 0.376], ["Ga", 0.0, 0.0, 0.376], ["Ga", 0.1667, 0.3333, 0.376], ["Ga", 0.3333, 0.6667, 0.376], ["Ga", 0.3333, 0.1667, 0.376], ["Ga", 0.5, 0.5, 0.376], ["Ga", 0.6667, 0.8333, 0.376], ["Ga", 0.5, 0.0, 0.376], ["Ga", 0.6667, 0.3333, 0.376], ["Ga", 0.8333, 0.6667, 0.376], ["Ga", 0.8333, 0.1667, 0.376], ["N", 0.1667, 0.6667, 0.3624], ["N", 0.3333, 1.0, 0.3624], ["N", 0.1667, 0.1667, 0.3624], ["N", 0.3333, 0.5, 0.3624], ["N", 0.5, 0.8333, 0.3624], ["N", 0.5, 0.3333, 0.3624], ["N", 0.6667, 0.6667, 0.3624], ["N", 0.8333, 1.0, 0.3624], ["N", 0.6667, 0.1667, 0.3624], ["N", 0.8333, 0.5, 0.3624], ["N", 0.0, 0.8333, 0.3624], ["N", 1.0, 0.3333, 0.3624], ["H", 0.3333, 1.0, 0.3407], ["H", 0.1667, 0.1667, 0.3407], ["H", 0.3333, 0.5, 0.3407], ["H", 0.5, 0.8333, 0.3407], ["H", 0.6667, 0.6667, 0.3407], ["H", 0.6667, 0.1667, 0.3407], ["H", 0.8333, 0.5, 0.3407], ["H", 0.0, 0.8333, 0.3407], ["H", 1.0, 0.3333, 0.3407], ["Ga", 0.9956, 0.4884, 0.9981], ["Ga", 0.1707, 0.8319, 0.0019], ["Ga", 0.0041, 0.0027, 0.0027], ["Ga", 0.1678, 0.3279, 0.0001], ["Ga", 0.3276, 0.6607, 0.0018], ["Ga", 0.3378, 0.1673, 0.0025], ["Ga", 0.4991, 0.5023, 0.9983], ["Ga", 0.6687, 0.8325, 0.0012], ["Ga", 0.5059, 0.9966, 0.9974], ["Ga", 0.665, 0.3394, 0.9982], ["Ga", 0.8391, 0.6726, 0.0016], ["Ga", 0.8318, 0.1654, 0.0015], ["N", 0.1595, 0.6597, 0.0136], ["N", 0.3404, 0.9987, 0.013], ["N", 0.1696, 0.1645, 0.0154], ["N", 0.3314, 0.4955, 0.0142], ["N", 0.4983, 0.8297, 0.0137], ["N", 0.5, 0.3381, 0.014], ["N", 0.6687, 0.6654, 0.0134], ["N", 0.8367, 0.0004, 0.0144], ["N", 0.6635, 0.1688, 0.013], ["N", 0.8367, 0.5024, 0.0128], ["N", 0.0058, 0.8376, 0.0152], ["N", 0.0026, 0.33, 0.0139], ["Ga", 0.1648, 0.6647, 0.0551], ["Ga", 0.3354, 1.0, 0.0549], ["Ga", 0.1671, 0.167, 0.0561], ["Ga", 0.3333, 0.4987, 0.0552], ["Ga", 0.4996, 0.8336, 0.0551], ["Ga", 0.5008, 0.3351, 0.0551], ["Ga", 0.6662, 0.6658, 0.055], ["Ga", 0.8339, 0.0004, 0.0557], ["Ga", 0.665, 0.167, 0.0545], ["Ga", 0.8339, 0.4998, 0.0545], ["Ga", 0.0007, 0.8339, 0.0561], ["Ga", 0.001, 0.3335, 0.0551], ["N", 0.0, 0.5, 0.0689], ["N", 0.1667, 0.8333, 0.0689], ["N", 0.0, 0.0, 0.0689], ["N", 0.1667, 0.3333, 0.0689], ["N", 0.3333, 0.6667, 0.0689], ["N", 0.3333, 0.1667, 0.0689], ["N", 0.5, 0.5, 0.0689], ["N", 0.6667, 0.8333, 0.0689], ["N", 0.5, 0.0, 0.0689], ["N", 0.6667, 0.3333, 0.0689], ["N", 0.8333, 0.6667, 0.0689], ["N", 0.8333, 0.1667, 0.0689], ["Ga", 0.0, 0.5, 0.1105], ["Ga", 0.1667, 0.8333, 0.1105], ["Ga", 0.0, 0.0, 0.1105], ["Ga", 0.1667, 0.3333, 0.1105], ["Ga", 0.3333, 0.6667, 0.1105], ["Ga", 0.3333, 0.1667, 0.1105], ["Ga", 0.5, 0.5, 0.1105], ["Ga", 0.6667, 0.8333, 0.1105], ["Ga", 0.5, 0.0, 0.1105], ["Ga", 0.6667, 0.3333, 0.1105], ["Ga", 0.8333, 0.6667, 0.1105], ["Ga", 0.8333, 0.1667, 0.1105], ["N", 0.1667, 0.6667, 0.1242], ["N", 0.3333, 1.0, 0.1242], ["N", 0.1667, 0.1667, 0.1242], ["N", 0.3333, 0.5, 0.1242], ["N", 0.5, 0.8333, 0.1242], ["N", 0.5, 0.3333, 0.1242], ["N", 0.6667, 0.6667, 0.1242], ["N", 0.8333, 1.0, 0.1242], ["N", 0.6667, 0.1667, 0.1242], ["N", 0.8333, 0.5, 0.1242], ["N", 0.0, 0.8333, 0.1242], ["N", 1.0, 0.3333, 0.1242], ["Ga", 0.1667, 0.6667, 0.1658], ["Ga", 0.3333, 1.0, 0.1658], ["Ga", 0.1667, 0.1667, 0.1658], ["Ga", 0.3333, 0.5, 0.1658], ["Ga", 0.5, 0.8333, 0.1658], ["Ga", 0.5, 0.3333, 0.1658], ["Ga", 0.6667, 0.6667, 0.1658], ["Ga", 0.8333, 1.0, 0.1658], ["Ga", 0.6667, 0.1667, 0.1658], ["Ga", 0.8333, 0.5, 0.1658], ["Ga", 0.0, 0.8333, 0.1658], ["Ga", 1.0, 0.3333, 0.1658], ["N", 0.0, 0.5, 0.1794], ["N", 0.1667, 0.8333, 0.1794], ["N", 0.0, 0.0, 0.1794], ["N", 0.1667, 0.3333, 0.1794], ["N", 0.3333, 0.6667, 0.1794], ["N", 0.3333, 0.1667, 0.1794], ["N", 0.5, 0.5, 0.1794], ["N", 0.6667, 0.8333, 0.1794], ["N", 0.5, 0.0, 0.1794], ["N", 0.6667, 0.3333, 0.1794], ["N", 0.8333, 0.6667, 0.1794], ["N", 0.8333, 0.1667, 0.1794], ["Ga", 0.0, 0.5, 0.2211], ["Ga", 0.1667, 0.8333, 0.2211], ["Ga", 0.0, 0.0, 0.2211], ["Ga", 0.1667, 0.3333, 0.2211], ["Ga", 0.3333, 0.6667, 0.2211], ["Ga", 0.3333, 0.1667, 0.2211], ["Ga", 0.5, 0.5, 0.2211], ["Ga", 0.6667, 0.8333, 0.2211], ["Ga", 0.5, 0.0, 0.2211], ["Ga", 0.6667, 0.3333, 0.2211], ["Ga", 0.8333, 0.6667, 0.2211], ["Ga", 0.8333, 0.1667, 0.2211], ["N", 0.1667, 0.6667, 0.2347], ["N", 0.3333, 1.0, 0.2347], ["N", 0.1667, 0.1667, 0.2347], ["N", 0.3333, 0.5, 0.2347], ["N", 0.5, 0.8333, 0.2347], ["N", 0.5, 0.3333, 0.2347], ["N", 0.6667, 0.6667, 0.2347], ["N", 0.8333, 1.0, 0.2347], ["N", 0.6667, 0.1667, 0.2347], ["N", 0.8333, 0.5, 0.2347], ["N", 0.0, 0.8333, 0.2347], ["N", 1.0, 0.3333, 0.2347], ["H", 0.3333, 1.0, 0.2564], ["H", 0.1667, 0.1667, 0.2564], ["H", 0.3333, 0.5, 0.2564], ["H", 0.5, 0.8333, 0.2564], ["H", 0.6667, 0.6667, 0.2564], ["H", 0.6667, 0.1667, 0.2564], ["H", 0.8333, 0.5, 0.2564], ["H", 0.0, 0.8333, 0.2564], ["H", 1.0, 0.3333, 0.2564], ["La", 0.2305, 0.7512, 0.9154], ["Si", 0.3699, 0.5136, 0.7562], ["O", 0.5076, 0.5227, 0.7709], ["O", 0.9803, 0.8282, 0.6755], ["La", 0.826, 0.5419, 0.929], ["Si", 0.9911, 0.3232, 0.6474], ["O", 0.8421, 0.5781, 0.8547], ["O", 0.0512, 0.5367, 0.7297], ["O", 0.9485, 0.4299, 0.96], ["Si", 0.0941, 0.6309, 0.7017], ["O", 0.6798, 0.3039, 0.8553], ["Si", 0.8693, 0.2817, 0.9414], ["O", 0.2839, 0.9879, 0.8316], ["O", 0.292, 0.4899, 0.9201], ["O", 0.16, 0.7769, 0.8701], ["O", 0.6596, 0.1908, 0.7588], ["O", 0.7845, 0.6041, 0.7468], ["O", 0.5706, 0.8579, 0.85], ["Si", 0.433, 0.4473, 0.8409], ["O", 0.1445, 0.3756, 0.8704], ["La", 0.9303, 0.3822, 0.8741], ["O", 0.8548, 0.9246, 0.7832], ["O", 0.0573, 0.7321, 0.8181], ["O", 0.319, 0.7547, 0.83], ["O", 0.0235, 0.5568, 0.9086], ["O", 0.7639, 0.6023, 0.6501], ["O", 0.9311, 0.8476, 0.844], ["O", 0.654, 0.8599, 0.6351], ["O", 0.9577, 0.5832, 0.6802], ["Si", 0.1573, 0.7048, 0.8404], ["O", 0.03, 0.0389, 0.6355], ["O", 0.5865, 0.4645, 0.837], ["O", 0.6328, 0.3338, 0.635], ["O", 0.6246, 0.0783, 0.6986], ["La", 0.9107, 0.0553, 0.6925], ["O", 0.5577, 0.9195, 0.7782], ["O", 0.8084, 0.1555, 0.9636], ["O", 0.9352, 0.164, 0.7326], ["O", 0.2885, 0.6272, 0.9638], ["Si", 0.6026, 0.9029, 0.9422], ["O", 0.2244, 0.3795, 0.7656], ["O", 0.4011, 0.0319, 0.8945], ["La", 0.7033, 0.7516, 0.7567], ["O", 0.8569, 0.1858, 0.6348], ["O", 0.6853, 0.8574, 0.9635], ["Si", 0.0319, 0.8528, 0.9498], ["O", 0.9317, 0.0157, 0.886], ["O", 0.1583, 0.8318, 0.9624], ["O", 0.7097, 0.1187, 0.8127], ["O", 0.034, 0.9695, 0.7213], ["Si", 0.9021, 0.7043, 0.83], ["La", 0.1321, 0.9895, 0.8752], ["La", 0.5297, 0.0577, 0.8521], ["O", 0.3416, 0.6437, 0.8766], ["O", 0.6475, 0.3787, 0.9614], ["La", 0.3079, 0.4971, 0.6798], ["O", 0.3294, 0.1714, 0.9633], ["O", 0.7599, 0.2984, 0.9204], ["O", 0.3628, 0.655, 0.7684], ["O", 0.7922, 0.1326, 0.8697], ["Si", 0.4052, 0.8167, 0.7639], ["O", 0.408, 0.4447, 0.8752], ["O", 0.1733, 0.2116, 0.68], ["Si", 0.1923, 0.1672, 0.9481], ["O", 0.011, 0.1831, 0.8108], ["O", 0.2172, 0.6348, 0.6842], ["Si", 0.2869, 0.477, 0.886], ["O", 0.3101, 0.1862, 0.6346], ["O", 0.5567, 0.3787, 0.6828], ["O", 0.3149, 0.3207, 0.8242], ["O", 0.4952, 0.8176, 0.6801], ["O", 0.9935, 0.3151, 0.6809], ["O", 0.4331, 0.8599, 0.7304], ["Si", 0.6142, 0.0872, 0.7853], ["La", 0.8253, 0.9914, 0.8304], ["O", 0.1583, 0.2788, 0.9623], ["Si", 0.5038, 0.8337, 0.6463], ["La", 0.1603, 0.4037, 0.8133], ["Si", 0.9297, 0.6815, 0.6592], ["O", 0.807, 0.6494, 0.802], ["O", 0.9436, 0.2309, 0.9167], ["La", 0.0027, 0.6734, 0.7653], ["O", 0.8766, 0.4459, 0.7751], ["O", 0.4342, 0.5917, 0.83], ["La", 0.6614, 0.4226, 0.7808], ["O", 0.1156, 0.7784, 0.716], ["O", 0.5164, 0.9741, 0.9575], ["Si", 0.1687, 0.1767, 0.6475], ["O", 0.2117, 0.0288, 0.7782], ["O", 0.8837, 0.73, 0.9631], ["O", 0.4827, 0.5423, 0.9607], ["O", 0.5016, 0.4895, 0.6375], ["Si", 0.3053, 0.9917, 0.7976], ["O", 0.6996, 0.9879, 0.9156], ["O", 0.2529, 0.0044, 0.6864], ["Si", 0.1043, 0.9057, 0.7006], ["Si", 0.5655, 0.9169, 0.7083], ["Si", 0.8442, 0.0839, 0.8978], ["La", 0.0654, 0.1126, 0.7668], ["Si", 0.6829, 0.4478, 0.8616], ["O", 0.0537, 0.0071, 0.9606], ["Si", 0.6129, 0.4524, 0.6529], ["O", 0.3965, 0.5366, 0.7223], ["O", 0.6456, 0.4512, 0.8945], ["O", 0.6906, 0.8901, 0.7175], ["Si", 0.3933, 0.5984, 0.9442], ["O", 0.023, 0.4681, 0.6336], ["O", 0.478, 0.0987, 0.7972], ["La", 0.4991, 0.219, 0.9238], ["O", 0.0011, 0.7153, 0.627], ["O", 0.0785, 0.5368, 0.8388], ["O", 0.48, 0.7522, 0.928], ["O", 0.3778, 0.6842, 0.6343], ["La", 0.858, 0.3137, 0.731], ["O", 0.0381, 0.8311, 0.9165], ["O", 0.2235, 0.1591, 0.9153], ["O", 0.4808, 0.9652, 0.6361], ["La", 0.4735, 0.1393, 0.6739], ["O", 0.1415, 0.3122, 0.6342], ["O", 0.2914, 0.8496, 0.7789], ["Si", 0.4262, 0.7171, 0.8469]]}, "definitions": "The barrier for holes is the channel's valence edge less the insulator's, and that for electrons is the insulator's conduction edge less the channel's. By our own rule, the glass's valence edge passes over one filled level for every 20 anions, which in oxides usually puts it 0.2 to 0.7 eV under the highest, and with nitrogen can put it further. Its conduction edge passes over up to as many empty levels that are spread over fewer than ten atoms.", "run_times": ["r²SCAN and HSE06 on the channel's crystal (4 atoms): 11 s on 16 vCPUs (Intel Xeon).", "melt, quench and vibrations of the glass with PET-MAD, 6 runs (112 atoms): 1,949 to 2,708 s each on 4 vCPUs (AMD EPYC).", "r²SCAN relaxation of the glass in the DFT code, 6 runs (112 atoms): 209 to 543 s each on 16 vCPUs (AMD EPYC).", "levels of the glass in the DFT code, once with HSE06 and twice with dielectric-dependent PBE0, 6 runs (112 atoms): 307 to 638 s each on 16 vCPUs (AMD EPYC).", "melt and quench of the insulator on the channel with PET-MAD, 10 runs (289 atoms): 918 to 1,954 s each on 16 vCPUs (AMD EPYC, Intel Xeon).", "r²SCAN relaxation of the stack in the DFT code, 10 runs (379 atoms): 397 to 1,774 s each on 16 vCPUs (AMD EPYC, Intel Xeon)."]}